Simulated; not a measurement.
{"formula": "Ta2Pt9Al", "space_group": "P4/mmm", "property": "optical response and colour of a metal", "method": {"name": "r²SCAN", "program": "dft", "known_error": "In our tests on 21 metals, its reflectance near 633 nm missed the measured one by 4 percentage points in the median, but by 19 to 28 in copper, TiN and AuAl₂, and in an earlier test by 38 in VN."}, "notes": ["The spectrum is that of independent particles, without local fields or spin–orbit coupling. The free electrons' damping isn't calculated, but taken as 0.1 eV. The transitions between bands are smeared by 0.1 eV, and their lifetimes, which would smooth peaks and dips, are left out.", "A reflectance is a flat surface's at normal incidence, and the colour is that of its mirror reflection in daylight. They and ε are means over polarisations. The film is free-standing and has that mean ε, and the sunlight is AM1.5G. The sphere is far smaller than the wavelength, and a value for a range is a mean over photon energy. The dip is the lowest clear local minimum from 390 to 750 nm, and its place is only rough.", "The lowest plasmon is taken as the first energy at which ε₁ rises through zero with an ε₂ under 2, or under 5 if that zero is sharp."], "values": {"unscreened_plasma_energy_of_free_electrons_eV": 2.39, "least_unscreened_plasma_energy_over_polarisations_eV": 1.77, "polarisation_of_plasmon_and_onset": "across c", "lowest_plasmon_eV": null, "interband_onset_eV": null, "reflectance_percent": {"450 nm": 60, "550 nm": 56, "633 nm": 55, "650 nm": 53}, "permittivity_at_633_nm": {"ε1": 20, "ε2": 28}, "dip_in_reflectance": {"wavelength_nm": 700, "reflectance_percent": 51}, "interband_ε2": {"0.5 eV": 26, "0.75 eV": 20, "1 eV": 32, "1.25 eV": 37, "1.5 eV": 29, "2 eV": 29, "3 eV": 31, "5 eV": 9.2}, "colour_CIELAB": {"L*": 79, "a*": 1, "b*": -3, "C*": 3}, "sunlight_absorbed_by_an_opaque_piece_percent": 44, "daylight_through_a_10_nm_film_percent": 13, "width_of_hyperbolic_range_eV": 0.0, "absorption_of_a_small_sphere_in_water_um2_per_um3": {"400 to 700 nm": 6.9, "700 to 1350 nm": 3.1}, "mean_interband_ε2_from_800_to_2500_nm": 29}, "structure": {"cell": {"a": 3.946, "c": 11.853}, "sites": [["Ta", "2g", 0, 0, 0.327], ["Pt", "1c", 0.5, 0.5, 0], ["Pt", "2e", 0, 0.5, 0.5], ["Pt", "2h", 0.5, 0.5, 0.3341], ["Pt", "4i", 0, 0.5, 0.1675], ["Al", "1a", 0, 0, 0]], "relaxed_in": "r²SCAN", "starting_structure": "a calculated one from the Alexandria database"}, "ground_state": {"method": "r²SCAN", "program": "dft", "energy_above_hull_meV_per_atom": 57, "magnetic_order": "none"}, "notes_on_the_results": {"notes": ["The free electrons' plasma energy is 2.39 eV (2.6 across c and 1.8 along c). The plasmon is given for light polarised across c, where the crystal conducts best. That polarisation's ε₁ first rises through zero at 0.40 eV, but with an ε₂ of 34 that is too damped to count as a plasmon. That polarisation has no plasmon up to 24 eV.", "Up to 8 eV, the mean ε₂ of the transitions between bands has local peaks of 40 at 1.2 eV and 34 at 2.8 eV. For light polarised across c, the ε₂ of the transitions between bands is already over 1 at 0.3 eV, the lowest energy that is looked at, so no onset is given.", "At 633 nm, depending on the polarisation, it reflects 56% across c and 51% along c, a contrast of 5 points.", "The absorption of a small sphere of it in water has no strong, clear peak between 0.5 and 5 eV, but rises to 58 μm² per μm³ by 5 eV. The sphere's plasmon needs ε₁ near −3.5 and a small ε₂.", "From 2.91 eV to 3.13 eV, ε₁ is negative for one polarisation and positive for another, and that is the widest of several such stretches. But to count as hyperbolic it has to be larger in size than ε₂ in both, and no such range is 0.05 eV wide. Within that stretch it comes nearest at 3.03 eV, where ε is −2.9 + 30i across c and 2.8 + 31i along c."]}, "run_times": {"this_property": ["r²SCAN single point with independent-particle optics (12 atoms, 324 k-points, 162-point k-mesh for the optics, 209 bands, k·p interpolation between the k-points): 5.9 min on 4 vCPUs (Intel Xeon)."]}}